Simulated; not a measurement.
{"formula": "Y4Cu2ZnGa", "space_group": "R-3m", "property": "relaxed structure and formation energy", "method": {"name": "r²SCAN", "program": "dft", "known_error": "On alloys and other crystals with few anions or none in our tests, it missed measured formation enthalpies by 0.05 eV per atom and volumes by 1.5% on average. Its competing phases and elements may have used any of our builds. Put on one zero, their energies agreed within 0.13 meV per atom in nine of ten, but about one magnetic run in fifty ended in another state."}, "notes": ["A learned potential took the relaxation's first steps, and DFT finished it. No distortion of lower symmetry was looked for, except any that an order of spins or orbitals brings, so the crystal may be unstable against one.", "The hull is built from a list of measured and predicted phases of these elements, in the same method. Most of those were relaxed by a learned potential and then loosely by DFT, which in a few left the potential's cell as it was.", "In our tests the cohesive energies of 22 transition metals missed by 0.4 eV per atom on average, and a compound carries its elements' errors in proportion.", "The states at the Fermi level are averaged over about 0.1 eV.", "A label such as Y1 counts that element's sites, in the structure's order.", "The formation energy is relative to hcp Y (ferromagnetic in r²SCAN, unlike the real metal; the moments lower that metal by about 40 meV per Y atom), fcc Cu, hcp Zn and α-Ga.", "Our list of phases has no other structure of this formula, so none was compared."], "structure": {"cell": {"a": 4.979, "c": 24.467}, "sites": [["Y", "6c", 0, 0, 0.1245], ["Y", "6c", 0, 0, 0.3745], ["Cu", "6c", 0, 0, 0.2528], ["Zn", "3a", 0, 0, 0], ["Ga", "3b", 0, 0, 0.5]], "relaxed_in": "r²SCAN", "before_relaxation": {"source": "a calculated one from the Alexandria database", "space_group": "R-3m", "cell": {"a": 5.004, "c": 24.589}, "sites": [["Y", "6c", 0, 0, 0.1247], ["Y", "6c", 0, 0, 0.3747], ["Cu", "6c", 0, 0, 0.2518], ["Zn", "3a", 0, 0, 0], ["Ga", "3b", 0, 0, 0.5]]}}, "values": {"formation_energy_eV_per_atom": -0.37, "energy_above_hull_meV_per_atom": 40, "cohesive_energy_eV_per_atom": 3.94, "band_gap_eV": 0.0, "states_at_fermi_level_per_eV_per_atom": 0.58, "unenhanced_sommerfeld_coefficient_mJ_per_K2_per_mol_of_atoms": 1.37, "density_g_per_cm3": 5.86, "volume_Å3_per_atom": 21.89, "magnetic_order": "none", "dimensions_of_bonding": 3, "is_polar": false, "nearest_neighbours_Å": {"Y–Cu": 2.98, "Y–Ga": 3.05, "Y–Zn": 3.05}, "neighbours": {"Y1": "1 Zn at 3.05 Å, 3 Ga at 3.05 Å, 4 Cu (3 at 3.07 and 1 at 3.14 Å) and 6 Y (3 at 3.52 and 3 at 3.54 Å)", "Y2": "4 Cu (1 at 2.98 and 3 at 3.03 Å), 3 Zn at 3.05 Å, 1 Ga at 3.07 Å and 6 Y (3 at 3.51 and 3 at 3.52 Å)", "Cu": "8 Y at 2.98 to 3.14 Å", "Zn": "8 Y at 3.05 Å", "Ga": "8 Y (6 at 3.05 and 2 at 3.07 Å) [cube]"}, "shortest_distances_of_other_pairs_Å": {"Cu–Zn": 3.49, "Cu–Ga": 3.56}, "lowest_mixture_of_other_formulas": [{"formula": "YCu", "space_group": "Pnma", "share_of_atoms": 0.5, "formation_energy_eV_per_atom": -0.242, "structure_is_from": "the Materials Project"}, {"formula": "Y3Ga2", "space_group": "I4/mcm", "share_of_atoms": 0.312, "formation_energy_eV_per_atom": -0.653, "structure_is_from": "the Materials Project"}, {"formula": "YZn2", "space_group": "Imma", "share_of_atoms": 0.188, "formation_energy_eV_per_atom": -0.453, "structure_is_by_analogy": true}], "energy_above_that_mixture_meV_per_atom": 40}, "notes_on_the_results": {"notes": ["No lower state came from starting with parallel or opposed spins."]}, "run_times": {"relaxation_and_ground_state": ["The learned potential PET-MAD, first guess at the structure, which DFT may not use (8 atoms): 13 s on 4 vCPUs (Intel Xeon).", "r²SCAN single point, 10 runs: from 7 s (8 atoms, 196 k-points, light settings) to 30 s (16 atoms, 98 k-points, spin-polarised, light settings) on 4 vCPUs (AMD EPYC), summing to 2.2 min.", "r²SCAN relaxation (8 atoms, 256 k-points, 4 steps): 6 s on 16 vCPUs (AMD EPYC).", "r²SCAN single point with band energies (8 atoms, 256 k-points, bands at 150 k-points): 9 s on 16 vCPUs (Intel Xeon).", "Together these used 14 vCPU-minutes."]}}